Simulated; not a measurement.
{"formula": "TmCuGe", "space_group": "P6_3/mmc", "property": "Seebeck coefficient against doping and temperature", "of": {"carriers": "holes"}, "method": {"name": "Boltzmann equation at a constant relaxation time, on r²SCAN's bands with spin–orbit coupling", "program": "VASP 6.6.1 and BoltzTraP2 26.3.1", "known_error": "In our tests on six undoped semimetals at 300 K, it had the wrong sign in four, and missed the measured coefficients by 9 to 177 μV/K. In later tests with our DFT code on ScAs and WSi₂, whose bands overlap by over 1 eV, it had the right signs, and missed their small coefficients by up to 7 μV/K. Our only test on a doped crystal whose bands overlap by over 0.1 eV in r²SCAN was Cu₃SbSe₄, which is really a semiconductor, and there it missed measured coefficients by up to 340 μV/K."}, "notes": ["The bands are VASP's, with its own PAW files, since our DFT code can't give spin–orbit coupling with the PAW files that we made to hold 4f in the core. So their gap without the coupling can differ from the ground state's.", "Each mass is that of one parabolic band with as many holes and the same conductivity or Seebeck coefficient. Those are of the holes alone, and count the undoped crystal's own among them.", "The values without an axis are for grains of all orientations side by side.", "While one sign of carrier conducts, the coefficient depends on how the relaxation time changes with energy, and not on its length. The second set of values has scattering in proportion to the density of states, which in doped crystals missed measurements by more, nearly always falling short, and sometimes had the wrong sign. Among undoped semimetals it had the measured sign in CoSi, NbP, NbAs, TaAs and ScAs, but on r²SCAN's bands not in Fe₂VAl.", "Doping only moves the Fermi level in the static crystal's bands, which is crude at 10²¹ per cm³. Phonon drag and polarons are left out, and whether the crystal can be so doped or so heated isn't calculated.", "The remaining notes are on the crystal's structure and ground state.", "A real form can lie above another if it is made at high pressure or temperature. DFT can also misrank two forms, as r²SCAN puts rutile above anatase, and hcp Co above bcc.", "Tm is calculated as trivalent, with its 4f electrons held in the core, so their moment and levels are left out. Its PAW file is pslibrary's, regenerated with an added f projector that was set by agreement with VASP."], "caution": "Some of these results are doubtful; see the notes after them.", "values": {"net_doping_per_cm3": [1e+18, 1e+19, 1e+20, 1e+21], "seebeck_coefficient_microvolt_per_K": {"300 K": [-12, -12, -12, -10], "600 K": [-24, -24, -23, -16], "900 K": [-32, -32, -31, -20]}, "seebeck_coefficient_with_scattering_by_density_of_states_microvolt_per_K": {"300 K": [25, 25, 25, 13], "600 K": [34, 34, 34, 24], "900 K": [37, 37, 37, 28]}, "seebeck_coefficient_by_axis_microvolt_per_K": {"a": {"300 K": [-14, -14, -14, -13], "600 K": [-25, -25, -25, -22], "900 K": [-31, -31, -31, -24]}, "c": {"300 K": [-2, -2, -1, 8], "600 K": [-17, -17, -14, 8], "900 K": [-35, -34, -31, 0]}}, "conductivity_over_relaxation_time_1e18_per_ohm_m_s": {"300 K": [180, 180, 180, 150], "600 K": [180, 180, 170, 160], "900 K": [180, 180, 180, 160]}, "conductivity_over_relaxation_time_by_axis_1e18_per_ohm_m_s": {"a": {"300 K": [230, 230, 220, 190], "600 K": [220, 220, 220, 190], "900 K": [220, 220, 220, 200]}, "c": {"300 K": [78, 78, 78, 82], "600 K": [84, 84, 84, 85], "900 K": [96, 95, 95, 93]}}, "undoped_seebeck_coefficient_microvolt_per_K": {"300 K": -12, "600 K": -24, "900 K": -32}, "undoped_seebeck_coefficient_with_scattering_by_density_of_states_microvolt_per_K": {"300 K": 25, "600 K": 34, "900 K": 37}, "undoped_seebeck_coefficient_by_axis_microvolt_per_K": {"a": {"300 K": -14, "600 K": -25, "900 K": -31}, "c": {"300 K": -2, "600 K": -17, "900 K": -35}}, "undoped_conductivity_over_relaxation_time_1e18_per_ohm_m_s": {"300 K": 180, "600 K": 180, "900 K": 180}, "undoped_conductivity_over_relaxation_time_by_axis_1e18_per_ohm_m_s": {"a": {"300 K": 230, "600 K": 220, "900 K": 220}, "c": {"300 K": 78, "600 K": 84, "900 K": 96}}, "undoped_carriers_of_each_sign_per_cm3": {"300 K": 1.1e+21, "600 K": 1.2e+21, "900 K": 1.3e+21}, "fermi_level_below_the_valence_band_top_eV": {"300 K": [1.15, 1.15, 1.15, 1.24], "600 K": [1.16, 1.16, 1.17, 1.25], "900 K": [1.18, 1.18, 1.19, 1.27]}, "conductivity_mass_in_electron_masses": {"300 K": [0.32, 0.33, 0.33, 0.37], "600 K": [0.34, 0.34, 0.34, 0.38], "900 K": [0.36, 0.36, 0.36, 0.4]}, "seebeck_mass_in_electron_masses": {"300 K": [0.41, 0.41, 0.42, 0.47], "600 K": [0.43, 0.43, 0.44, 0.47], "900 K": [0.46, 0.46, 0.46, 0.5]}, "overlap_of_these_bands_eV": 1.4}, "structure": {"cell": {"a": 4.153, "c": 7.331}, "sites": [["Tm", "2a", 0, 0, 0], ["Cu", "2c", "1/3", "2/3", 0.25], ["Ge", "2d", "1/3", "2/3", 0.75]], "relaxed_in": "r²SCAN", "starting_structure": "a calculated one from the Materials Project"}, "ground_state": {"method": "r²SCAN", "program": "our DFT code", "energy_above_hull_meV_per_atom": 12, "magnetic_order_without_4f_moments": "none"}, "notes_on_the_results": {"notes": ["The undoped crystal's own electrons and holes change the coefficient by 10 μV/K or more up to 10²¹ per cm³ at 300 K, up to 10²¹ at 600 K and up to 10²¹ at 900 K, and the second set's often at heavier doping and lower temperature too. Those values, of which some even have their sign reversed, hang on the overlap, and on giving electrons and holes the same relaxation time. r²SCAN can close a real gap. In our DFT code and without spin–orbit coupling, HSE06 gives these bands no gap.", "The bands have an overlap of 1.40 eV, against an overlap of 1.41 eV without spin–orbit coupling. A narrow gap or an overlap can change much with the method, and these results with it. The 4f electrons of Tm are held in the core. That leaves out their moments, which would scatter the carriers, and their levels, which may lie in the gap and trap them.", "Within 0.3 eV of their top, the valence bands have maxima at a point near k = (0, 0, 0.1) (2 valleys). Here k is in the reciprocal axes of the conventional cell. Valleys with a barrier of under 15 meV between them count as one.", "BoltzTraP2 interpolated the bands from 711 k-points that symmetry leaves distinct, and misses further points in and around the overlap by about 5 meV.", "If the real crystal has a gap, even HSE06 may leave it too narrow or closed, since the structure was relaxed without one, which can move the bonds that set it.", "The undoped values hang on the overlap, and the coefficient above all on the assumption that electrons and holes have the same relaxation time. At 300, 600 and 900 K the two sets disagree even in its sign, so the bands alone don't settle it.", "No doping that was calculated gives the coefficient the carriers' own sign, so they have no power factor.", "The remaining notes are on the crystal's structure and ground state.", "The crystal lies 12 meV per atom above another structure of this formula, one built by analogy with a form of ErCuGe, in space group P6_3mc."]}, "run_times": {"this_property": ["VASP, r²SCAN single point, 2 runs (6 atoms): 29 s (75 k-points, light settings) and 1.8 min (600 k-points) on 4 vCPUs (AMD EPYC).", "VASP, r²SCAN single point with band energies (6 atoms, 600 k-points, bands at 108 k-points): 1.9 min on 16 vCPUs (AMD EPYC).", "VASP, r²SCAN+SOC single point with band energies, 4 runs (6 atoms, 600 k-points): from 10 min (bands at 36 k-points) to 30 min (bands at 214 k-points) on 16 vCPUs (AMD EPYC), summing to 90 min.", "BoltzTraP2, band interpolation and Boltzmann transport (6 atoms, 11 bands, 711 irreducible k-points): 40 s on 4 vCPUs (AMD EPYC).", "BoltzTraP2, band interpolation and search for valleys (6 atoms, 11 bands, 711 irreducible k-points): 36 s on 4 vCPUs (AMD EPYC).", "Together these used 25 vCPU-hours."]}}